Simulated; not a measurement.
{"material": "amorphous SiO₂/largely crystalline HfO₂ with an oxide layer of Ho, at 10.9×10¹⁴ cations/cm²", "family": "thinner and thicker dipole layers between amorphous silica and largely crystalline hafnia", "design": {"dopant": "Ho", "codopant": null, "share": 50, "cations": 12}, "added_cations_1e14_per_cm2": {"Ho": 10.88}, "method": "Learned potentials made this structure. NEP89 quenched the two films, and PET-MAD relaxed them, and then, with every mass set to 25 u, melted the middle of the stack at 5000 K, held it at 3200 K for 4.5 ps, cooled it to 1400 K in 9 ps and then to 100 K, and relaxed it. r²SCAN in our DFT code at 500 eV (PAW, Γ point, dipole correction) then relaxed it for up to 12 steps, towards 0.12 eV/Å. Atoms tagged 0 stayed where the potentials put them, and those tagged 2 moved as one body. The undoped stacks' and crystalline oxides' values were calculated beforehand in our DFT code, with the same PAW files. A threshold shift is the vacuum step of a blank, which is the same stack with a layer of HfO₂, less this stack's. The learned potential is poor for open 4f shells, so it melted Y in place of Ho, and only the DFT relaxation tells the two apart. There Ho is trivalent, with its 4f electrons held in the core, so their levels are left out of the gap. The blank's layer has as many cations as this one. What HSE06 adds to the blank is taken from a blank with eight. No cell was tested for whether bonds still join the silica to the hafnia.", "check_against_measurements": "At this dose the method failed its check. With La, Al and Y, mean shifts from the blank were 0.37 V off, where predicting no shift gives 0.29, though the three came out in the measured order. From the stack with no layer, which wasn't the check's zero, they were 0.20 V off. The measured values were interpolated or scaled from other doses, and the other elements and quantities are unchecked at this one. No measured shift was compared for Ho.", "limits": "There is no silicon channel, gate metal or fixed charge, and the layer was put at the interface by hand. The potentials have no explicit long-range electrostatics. PET-MAD's energies favour large dipoles more than r²SCAN's do, so it probably exaggerates differences between layers. The slab's free faces can set its gap. The melt's height is fixed by an assumed volume for each oxide, which the added thickness mostly repeats.", "note": "This is one small glass. Its step scatters from glass to glass by 0.6 to 1.2 V, depending on the layer, so only the mean of many is a prediction. A state's shares are as our DFT code divides it among the atoms, and another division would give other shares.", "caution": "Some of these results are doubtful; see the notes after them.", "zero_of_the_shifts": "The blank only adds HfO₂ to HfO₂, which should shift nothing, yet its vacuum step lies 0.41 ± 0.05 V from that of the stack with no layer, for an unknown cause. So the zero of these shifts is unsure by about that much, and those from the blank were mostly more negative than the measured ones.", "threshold_shift_of_all_cells_V": {"mean": -0.715, "standard_error": 0.075, "cells": 128, "mean_from_the_stack_with_no_layer": -0.305}, "r2SCAN": {"vacuum_step_hafnia_less_silica_eV": -1.856, "slab_gap_eV": 3.377, "highest_filled_state_shares": {"O": 0.94, "Si": 0.0, "Hf": 0.0, "Ho": 0.06}, "lowest_empty_state_shares": {"O": 0.41, "Si": 0.0, "Hf": 0.58, "Ho": 0.01}, "threshold_shift_V": -0.935, "largest_force_left_eV_per_angstrom": 1.46, "dopants": {"Ho": {"effective_coordination_number": 4.82, "oxygen_bond_angstrom": 2.226, "share_of_its_oxygens_on_Si": 0.66, "share_of_its_oxygens_on_Hf": 0.26}}, "Si_O_Si_bridges": 37, "oxygens_on_one_Si": 22, "O_O_bonds": 0}, "structure_from_the_learned_potentials": {"cell_angstrom": [10.5, 10.5, 30.0], "elements": "O O O O O O Si O O O O Si O Si O O O O O O Si Si O O O Si O O Si Si O O Si O O O Si Si O O O Si O Si O Si O O O O O Si Si Si O O Si Si O Si O Si O Si O O O Si O O O Si O Hf Hf O O Hf O Hf Hf O O Hf O O Hf O O O O O Hf Hf Hf O O O O O O Hf O Hf O O O Hf O Hf O Hf Hf Hf O O Hf O O O O O O Hf O O O O O O O O Hf O O O Hf Hf O O Hf Hf O O O O O O Ho O O O O O O Ho Ho O Ho O Ho Ho O Ho O Ho Ho Ho O O O O Ho Ho", "tags": "011100101001001010101011100101000010110010110100011001110010010011011101122211221122222221111111222122221222111221111121211112221121122121222111111111111111111111111111111111", "positions_angstrom": [[5.513, 0.102, 5.32], [9.441, 0.766, 9.562], [9.551, 4.795, 11.631], [5.586, 7.096, 10.433], [1.048, 9.253, 6.084], [4.401, 6.578, 8.208], [4.348, 3.369, 9.46], [0.268, 1.223, 5.279], [3.153, 1.354, 12.628], [9.171, 1.807, 7.265], [7.974, 6.078, 5.151], [5.692, 5.59, 11.08], [6.774, 4.021, 6.129], [9.333, 6.546, 7.892], [7.111, 4.973, 10.566], [2.059, 8.61, 8.397], [7.928, 1.452, 11.71], [5.366, 3.629, 8.211], [9.227, 6.436, 9.518], [2.837, 3.448, 8.77], [4.936, 7.809, 9.14], [8.251, 4.642, 5.929], [5.567, 5.844, 12.672], [10.329, 8.136, 12.572], [0.361, 6.282, 16.278], [6.03, 10.327, 8.334], [4.247, 4.987, 6.166], [6.683, 0.226, 9.776], [10.263, 1.562, 8.418], [2.444, 9.054, 9.938], [8.074, 7.434, 7.338], [4.642, 2.486, 5.912], [9.298, 1.867, 5.645], [9.106, 3.44, 5.207], [1.0, 3.873, 13.718], [2.879, 0.58, 5.819], [1.911, 1.16, 11.619], [8.815, 2.605, 15.572], [4.71, 0.629, 7.793], [7.489, 8.835, 5.224], [4.474, 4.648, 10.554], [4.408, 0.924, 6.203], [4.08, 8.993, 9.879], [3.869, 3.005, 16.634], [7.22, 0.104, 7.28], [0.439, 7.826, 16.869], [5.75, 8.758, 8.097], [9.016, 5.047, 7.319], [2.831, 7.26, 6.263], [1.727, 2.755, 11.088], [7.694, 1.726, 16.287], [1.318, 0.357, 6.199], [1.547, 7.996, 6.99], [1.521, 3.667, 9.693], [2.107, 7.984, 11.074], [1.381, 5.174, 10.098], [7.268, 7.373, 5.904], [4.265, 6.544, 6.586], [8.505, 9.39, 11.034], [5.257, 3.793, 6.598], [1.049, 0.831, 7.736], [8.755, 8.391, 12.286], [5.643, 7.14, 5.944], [7.098, 10.354, 5.669], [4.643, 2.111, 10.374], [2.074, 0.08, 10.393], [0.276, 7.023, 7.272], [8.182, 0.386, 10.526], [8.234, 9.045, 13.661], [0.231, 2.986, 8.998], [8.124, 0.929, 5.007], [8.517, 5.739, 10.845], [2.227, 9.957, 21.261], [0.418, 1.851, 24.562], [0.419, 7.106, 24.561], [5.671, 3.004, 24.984], [0.39, 9.767, 19.43], [5.556, 3.501, 19.56], [9.172, 8.255, 24.985], [9.17, 9.691, 23.457], [0.423, 0.782, 20.834], [9.278, 7.23, 20.851], [2.164, 8.253, 24.987], [7.418, 7.107, 24.566], [7.418, 0.602, 22.976], [3.918, 0.601, 22.974], [2.169, 4.44, 23.464], [5.669, 8.255, 24.993], [9.169, 5.813, 24.934], [5.773, 4.752, 21.204], [3.94, 2.256, 19.361], [3.861, 4.77, 19.435], [5.668, 8.705, 19.655], [2.348, 8.814, 19.402], [7.373, 0.921, 20.892], [0.503, 0.902, 12.378], [7.422, 3.328, 23.169], [3.919, 5.853, 22.979], [0.422, 5.844, 22.981], [7.355, 10.134, 19.26], [0.42, 3.318, 23.172], [3.918, 7.104, 24.565], [5.666, 0.564, 24.931], [2.168, 9.689, 23.456], [2.303, 9.159, 14.054], [0.419, 8.568, 23.162], [2.172, 5.811, 24.935], [5.67, 4.444, 23.46], [4.009, 10.082, 19.277], [3.902, 0.877, 20.881], [1.949, 7.223, 20.632], [5.668, 9.692, 23.461], [9.172, 4.442, 23.463], [7.426, 6.12, 20.794], [5.696, 7.254, 21.12], [9.134, 4.664, 21.302], [2.149, 3.394, 19.542], [5.683, 9.955, 21.295], [2.167, 3.0, 24.992], [9.139, 1.972, 21.101], [3.919, 3.327, 23.175], [2.44, 3.313, 17.459], [2.116, 4.714, 21.304], [3.885, 6.163, 20.818], [7.681, 4.885, 19.138], [9.168, 0.561, 24.929], [3.92, 8.575, 23.176], [0.418, 0.594, 22.977], [0.331, 4.761, 19.287], [9.089, 9.962, 21.298], [7.418, 5.854, 22.981], [2.135, 1.971, 21.053], [9.016, 8.8, 19.568], [9.169, 3.003, 24.989], [5.667, 5.813, 24.934], [7.347, 2.326, 19.245], [7.419, 1.858, 24.558], [0.404, 5.952, 20.902], [7.418, 8.575, 23.174], [2.167, 0.559, 24.928], [3.918, 1.854, 24.56], [9.183, 3.371, 19.645], [1.859, 8.247, 17.552], [9.796, 7.62, 18.09], [5.288, 3.404, 17.425], [9.934, 1.708, 14.807], [5.658, 2.027, 21.1], [7.327, 7.558, 19.226], [0.927, 6.275, 11.852], [4.69, 7.693, 14.839], [9.509, 3.708, 16.664], [3.562, 3.927, 15.305], [8.175, 3.553, 14.367], [10.346, 8.945, 15.924], [8.113, 6.961, 11.855], [1.164, 4.294, 15.778], [3.904, 9.839, 15.317], [0.367, 2.213, 19.296], [6.214, 4.668, 14.417], [2.719, 5.909, 12.936], [6.16, 1.033, 17.433], [9.748, 2.787, 12.757], [5.829, 9.538, 16.777], [6.675, 8.39, 15.091], [7.327, 6.286, 15.714], [3.78, 7.766, 12.918], [0.222, 9.831, 14.019], [8.698, 5.792, 17.201], [4.031, 7.563, 19.3], [5.303, 3.08, 13.295], [4.121, 1.415, 16.34], [5.261, 10.001, 13.65], [5.484, 1.245, 12.214], [3.189, 3.732, 12.955]]}, "structure_after_r2SCAN": {"cell_angstrom": [10.5, 10.5, 30.0], "elements": "O O O O O O Si O O O O Si O Si O O O O O O Si Si O O O Si O O Si Si O O Si O O O Si Si O O O Si O Si O Si O O O O O Si Si Si O O Si Si O Si O Si O Si O O O Si O O O Si O Hf Hf O O Hf O Hf Hf O O Hf O O Hf O O O O O Hf Hf Hf O O O O O O Hf O Hf O O O Hf O Hf O Hf Hf Hf O O Hf O O O O O O Hf O O O O O O O O Hf O O O Hf Hf O O Hf Hf O O O O O O Ho O O O O O O Ho Ho O Ho O Ho Ho O Ho O Ho Ho Ho O O O O Ho Ho", "tags": "011100101001001010101011100101000010110010110100011001110010010011011101122211221122222221111111222122221222111221111121211112221121122121222111111111111111111111111111111111", "positions_angstrom": [[5.513, 0.102, 5.32], [9.476, 0.728, 9.54], [9.473, 4.736, 11.563], [5.553, 7.107, 10.421], [1.048, 9.253, 6.084], [4.401, 6.578, 8.208], [4.336, 3.36, 9.418], [0.268, 1.223, 5.279], [3.199, 1.231, 12.685], [9.171, 1.807, 7.265], [7.974, 6.078, 5.151], [5.717, 5.574, 11.001], [6.774, 4.021, 6.129], [9.333, 6.546, 7.892], [7.085, 4.952, 10.395], [2.059, 8.61, 8.397], [8.02, 1.375, 11.673], [5.366, 3.629, 8.211], [9.254, 6.431, 9.509], [2.837, 3.448, 8.77], [4.906, 7.822, 9.122], [8.251, 4.642, 5.929], [5.542, 5.828, 12.576], [10.277, 7.966, 12.369], [0.395, 6.132, 15.753], [6.03, 10.327, 8.334], [4.247, 4.987, 6.166], [6.672, 0.263, 9.776], [10.263, 1.562, 8.418], [2.411, 8.963, 9.945], [8.074, 7.434, 7.338], [4.642, 2.486, 5.912], [9.298, 1.867, 5.645], [9.106, 3.44, 5.207], [1.022, 3.993, 13.262], [2.879, 0.58, 5.819], [1.927, 1.036, 11.699], [8.818, 2.718, 15.439], [4.71, 0.629, 7.793], [7.489, 8.835, 5.224], [4.472, 4.652, 10.488], [4.408, 0.924, 6.203], [4.06, 8.981, 9.914], [3.978, 2.972, 16.056], [7.22, 0.104, 7.28], [0.613, 7.61, 16.451], [5.75, 8.758, 8.097], [9.016, 5.047, 7.319], [2.831, 7.26, 6.263], [1.772, 2.563, 11.017], [7.902, 1.453, 15.766], [1.318, 0.357, 6.199], [1.547, 7.996, 6.99], [1.526, 3.559, 9.701], [2.11, 7.796, 10.971], [1.405, 5.035, 10.182], [7.268, 7.373, 5.904], [4.265, 6.544, 6.586], [8.505, 9.288, 10.82], [5.257, 3.793, 6.598], [1.049, 0.831, 7.736], [8.721, 8.304, 12.086], [5.643, 7.14, 5.944], [7.098, 10.354, 5.669], [4.561, 2.128, 10.378], [1.995, -0.061, 10.49], [0.276, 7.023, 7.272], [8.214, 0.331, 10.46], [8.285, 9.078, 13.419], [0.196, 2.985, 9.005], [8.124, 0.929, 5.007], [8.485, 5.695, 10.762], [2.426, 10.032, 20.49], [0.609, 1.934, 23.776], [0.61, 7.189, 23.774], [5.862, 3.088, 24.197], [0.594, 9.84, 18.658], [5.806, 3.618, 18.881], [9.363, 8.339, 24.198], [9.36, 9.774, 22.67], [0.63, 0.862, 20.052], [9.378, 7.353, 20.282], [2.354, 8.337, 24.2], [7.609, 7.191, 23.779], [7.609, 0.685, 22.189], [4.109, 0.685, 22.187], [2.36, 4.523, 22.677], [5.86, 8.338, 24.206], [9.36, 5.897, 24.147], [5.91, 4.838, 20.516], [4.222, 2.323, 18.594], [4.074, 4.844, 18.68], [5.879, 8.789, 18.678], [2.558, 8.876, 18.658], [7.572, 0.988, 20.122], [0.502, 0.876, 12.48], [7.613, 3.411, 22.382], [4.109, 5.936, 22.192], [0.612, 5.928, 22.194], [7.645, 10.186, 18.538], [0.611, 3.402, 22.385], [4.109, 7.187, 23.778], [5.856, 0.647, 24.144], [2.358, 9.772, 22.669], [2.232, 9.073, 13.577], [0.609, 8.652, 22.376], [2.362, 5.895, 24.148], [5.861, 4.528, 22.673], [4.16, 10.173, 18.48], [4.144, 0.934, 20.1], [2.162, 7.313, 19.914], [5.859, 9.776, 22.674], [9.363, 4.526, 22.676], [7.596, 6.231, 20.086], [5.925, 7.33, 20.248], [9.343, 4.751, 20.489], [2.343, 3.474, 18.9], [5.865, 10.043, 20.448], [2.357, 3.084, 24.205], [9.328, 2.025, 20.265], [4.11, 3.41, 22.388], [2.568, 3.274, 16.858], [2.305, 4.834, 20.55], [4.085, 6.26, 20.04], [7.641, 4.915, 18.504], [9.358, 0.644, 24.142], [4.11, 8.659, 22.389], [0.609, 0.678, 22.19], [0.615, 4.753, 18.574], [9.322, 10.037, 20.552], [7.608, 5.937, 22.194], [2.372, 2.041, 20.33], [9.27, 8.866, 18.885], [9.36, 3.086, 24.202], [5.858, 5.896, 24.147], [7.464, 2.344, 18.463], [7.61, 1.941, 23.772], [0.55, 6.092, 20.069], [7.609, 8.659, 22.388], [2.358, 0.642, 24.141], [4.108, 1.937, 23.773], [9.392, 3.432, 18.803], [2.078, 8.202, 16.82], [10.331, 7.295, 17.922], [5.486, 3.484, 16.592], [10.33, 2.326, 14.87], [5.873, 2.137, 20.398], [7.649, 7.578, 18.332], [0.906, 6.107, 11.879], [4.589, 7.908, 14.495], [9.192, 3.782, 16.685], [3.606, 3.888, 14.76], [8.172, 3.616, 14.23], [10.179, 8.689, 15.706], [7.989, 6.904, 11.747], [1.119, 4.091, 15.346], [3.826, 10.012, 14.63], [0.604, 2.248, 18.548], [6.16, 4.625, 14.308], [2.799, 5.826, 12.782], [6.251, 1.038, 16.897], [9.768, 2.812, 12.646], [6.009, 9.434, 16.531], [6.612, 8.423, 14.704], [7.226, 6.378, 15.279], [3.795, 7.586, 12.558], [0.185, 9.569, 13.79], [8.604, 6.026, 16.756], [4.213, 7.641, 18.53], [5.46, 3.09, 13.016], [4.25, 1.388, 15.821], [5.515, 10.093, 13.4], [5.698, 1.283, 12.037], [3.35, 3.719, 12.573]]}, "notes_on_the_results": {"known_limit": "Where our DFT code holds a lanthanide's 4f shell in the core, it uses pslibrary's PAW files with an added f projector. That projector was set by agreement with VASP, so a repeat in VASP isn't wholly independent. "}, "run_times": ["melt and quench of 2 cells with the learned potential PET-MAD, 64 runs (174 atoms): 2,765 to 5,926 s each on 4 vCPUs (AMD EPYC, Intel Xeon).", "r²SCAN relaxation in our DFT code, 128 runs (174 atoms): 174 to 1,104 s each on 16 vCPUs (AMD EPYC, Intel Xeon).", "HSE06 single point in our DFT code, 4 runs (174 atoms): 585 to 1,023 s each on 16 vCPUs (AMD EPYC, Intel Xeon)."]}